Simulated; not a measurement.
{"series": "Ions by the loss of O from IrO2Fₙ, in the gas", "what_changes": "the number of F ligands, n", "about": "These values are gathered from the members' own records, and the series may have further members that aren't given here. A pair of members is compared in the methods that have both. The methods disagree on it if two put it in opposite orders, each by more than any stated margin, and it's otherwise too close to tell if one is within that margin. Signs are counted likewise. A percentage is null where the mean size is within the margin. Agreement between methods doesn't show that they're right.", "quantities": [{"quantity": "the threshold at 0 K of dissociative attachment, with the electron on what is lost, in eV", "methods_and_checks": ["A threshold is the least energy that an electron has to bring for the parts at rest, with no barrier or resonance calculated, and a negative one means that the step gives out energy. Single points in PySCF, in a triple-zeta basis with diffuse functions (quadruple zeta for CCSD(T)), on ωB97X-D3(BJ) structures, with a shared spin–orbit shift and, unless the value is vertical, zero-point energy. A member may never have been made. Each ion has the lowest form that any start reached. Other isomers weren't searched for, and may lie lower. Thresholds of attachment aren't checked against measurements."], "members": [{"member": "e⁻ + IrO2 → IrO + O⁻", "note": "The methods disagree on the spin of IrO: the doublet is lower in r²SCAN-D4, by up to 0.04 eV. The relaxed IrO is taken as the quartet in every method. ωB97M-V is 0.58 eV from CCSD(T) for this value, so the main value is unsure. Its own record has more doubts.", "ωB97M-V": 3.76, "PBE0-D3(BJ)": 3.91, "r²SCAN-D4": 4.29, "B2GP-PLYP-D3(BJ)": 4.4, "CCSD(T)": 4.34}, {"member": "e⁻ + IrO2F → IrOF + O⁻", "ωB97M-V": 2.57, "PBE0-D3(BJ)": 2.91, "r²SCAN-D4": 3.28, "B2GP-PLYP-D3(BJ)": 3.18, "CCSD(T)": 2.89}, {"member": "e⁻ + IrO2F2 → IrOF2 + O⁻", "note": "ωB97M-V is 0.36 eV from CCSD(T) for this value, so the main value is unsure. In the reference determinant of B2GP-PLYP-D3(BJ), IrO2F2 is a mixture of spins (⟨S²⟩ is 0.92, against 0.75 for a pure doublet), which makes B2GP-PLYP-D3(BJ) less sure.", "ωB97M-V": 1.42, "PBE0-D3(BJ)": 1.77, "r²SCAN-D4": 2.24, "B2GP-PLYP-D3(BJ)": 1.74, "CCSD(T)": 1.79}], "agreement": {"margin": 0.05, "all methods": {"on_each_member's_sign": {"agree": 3, "disagree": 0}, "on_each_pair's_order": {"agree": 3, "disagree": 0}}, "PBE0-D3(BJ) against ωB97M-V": {"on_each_member's_sign": {"agree": 3, "disagree": 0}, "on_each_pair's_order": {"agree": 3, "disagree": 0}, "mean_difference": 0.28, "mean_absolute_difference_as_percent_of_the_mean_size": 10.8, "mean_absolute_difference_in_changes_between_members_as_percent_of_their_mean_size": 8.5}, "r²SCAN-D4 against ωB97M-V": {"on_each_member's_sign": {"agree": 3, "disagree": 0}, "on_each_pair's_order": {"agree": 3, "disagree": 0}, "mean_difference": 0.687, "mean_absolute_difference_as_percent_of_the_mean_size": 26.6, "mean_absolute_difference_in_changes_between_members_as_percent_of_their_mean_size": 12.4}, "B2GP-PLYP-D3(BJ) against ωB97M-V": {"on_each_member's_sign": {"agree": 3, "disagree": 0}, "on_each_pair's_order": {"agree": 3, "disagree": 0}, "mean_difference": 0.523, "mean_absolute_difference_as_percent_of_the_mean_size": 20.3, "mean_absolute_difference_in_changes_between_members_as_percent_of_their_mean_size": 13.7}, "CCSD(T) against ωB97M-V": {"on_each_member's_sign": {"agree": 3, "disagree": 0}, "on_each_pair's_order": {"agree": 3, "disagree": 0}, "mean_difference": 0.423, "mean_absolute_difference_as_percent_of_the_mean_size": 16.4, "mean_absolute_difference_in_changes_between_members_as_percent_of_their_mean_size": 11.1}}}, {"quantity": "the threshold at 0 K of dissociative ionisation, in eV", "methods_and_checks": ["A threshold is the least energy that an electron has to bring for the parts at rest, with no barrier or resonance calculated, and a negative one means that the step gives out energy. Single points in PySCF, in a triple-zeta basis with diffuse functions (quadruple zeta for CCSD(T)), on ωB97X-D3(BJ) structures, with a shared spin–orbit shift and, unless the value is vertical, zero-point energy. A member may never have been made. Each ion has the lowest form that any start reached. Other isomers weren't searched for, and may lie lower. The check that follows covers only the members that are marked as within it. On 16 measured thresholds of dissociative ionisation (of halomethanes, three hydrides and three carbonyls), ωB97M-V is off by a mean of 0.25 eV (2.1%), which passes the limit of 3% that was set beforehand, as do its trends."], "members": [{"member": "e⁻ + IrO2 → IrO⁺ + O + 2 e⁻", "note": "ωB97M-V is 0.40 eV from CCSD(T) for this value, so the main value is unsure. CCSD(T) is unsure, since its triples move it by 1.09 eV for this value. Its own record has more doubts.", "ωB97M-V": 14.59, "PBE0-D3(BJ)": 14.55, "r²SCAN-D4": 14.92, "B2GP-PLYP-D3(BJ)": 15.24, "CCSD(T)": 15.0}, {"member": "e⁻ + IrO2F → IrOF⁺ + O + 2 e⁻", "note": "ωB97M-V is 0.36 eV from CCSD(T) for this value, so the main value is unsure. CCSD(T) is unsure, since its triples move it by 0.73 eV for this value. Its own record has more doubts.", "ωB97M-V": 14.61, "PBE0-D3(BJ)": 14.82, "r²SCAN-D4": 15.36, "B2GP-PLYP-D3(BJ)": 15.36, "CCSD(T)": 14.97}, {"member": "e⁻ + IrO2F2 → IrOF2⁺ + O + 2 e⁻", "note": "In the reference determinant of B2GP-PLYP-D3(BJ), IrO2F2 is a mixture of spins (⟨S²⟩ is 0.92, against 0.75 for a pure doublet), which makes B2GP-PLYP-D3(BJ) less sure.", "ωB97M-V": 13.43, "PBE0-D3(BJ)": 13.63, "r²SCAN-D4": 14.04, "B2GP-PLYP-D3(BJ)": 13.4, "CCSD(T)": 13.55}], "agreement": {"margin": 0.05, "all methods": {"on_each_member's_sign": {"agree": 3, "disagree": 0}, "on_each_pair's_order": {"agree": 2, "disagree": 0, "too_close_to_tell": 1}}, "PBE0-D3(BJ) against ωB97M-V": {"on_each_member's_sign": {"agree": 3, "disagree": 0}, "on_each_pair's_order": {"agree": 2, "disagree": 0, "too_close_to_tell": 1}, "mean_difference": 0.123, "mean_absolute_difference_as_percent_of_the_mean_size": 1.1, "mean_absolute_difference_in_changes_between_members_as_percent_of_their_mean_size": 21.2}, "r²SCAN-D4 against ωB97M-V": {"on_each_member's_sign": {"agree": 3, "disagree": 0}, "on_each_pair's_order": {"agree": 2, "disagree": 0, "too_close_to_tell": 1}, "mean_difference": 0.563, "mean_absolute_difference_as_percent_of_the_mean_size": 4.0, "mean_absolute_difference_in_changes_between_members_as_percent_of_their_mean_size": 35.6}, "B2GP-PLYP-D3(BJ) against ωB97M-V": {"on_each_member's_sign": {"agree": 3, "disagree": 0}, "on_each_pair's_order": {"agree": 2, "disagree": 0, "too_close_to_tell": 1}, "mean_difference": 0.457, "mean_absolute_difference_as_percent_of_the_mean_size": 3.4, "mean_absolute_difference_in_changes_between_members_as_percent_of_their_mean_size": 66.1}, "CCSD(T) against ωB97M-V": {"on_each_member's_sign": {"agree": 3, "disagree": 0}, "on_each_pair's_order": {"agree": 2, "disagree": 0, "too_close_to_tell": 1}, "mean_difference": 0.297, "mean_absolute_difference_as_percent_of_the_mean_size": 2.1, "mean_absolute_difference_in_changes_between_members_as_percent_of_their_mean_size": 24.6}}}, {"quantity": "the threshold at 0 K of dissociative attachment, with the electron on what remains, in eV", "methods_and_checks": ["A threshold is the least energy that an electron has to bring for the parts at rest, with no barrier or resonance calculated, and a negative one means that the step gives out energy. Single points in PySCF, in a triple-zeta basis with diffuse functions (quadruple zeta for CCSD(T)), on ωB97X-D3(BJ) structures, with a shared spin–orbit shift and, unless the value is vertical, zero-point energy. A member may never have been made. Each ion has the lowest form that any start reached. Other isomers weren't searched for, and may lie lower. Thresholds of attachment aren't checked against measurements."], "members": [{"member": "e⁻ + IrO2 → IrO⁻ + O", "note": "CCSD(T) is unsure, since its triples move it by 0.69 eV for this value.", "ωB97M-V": 3.34, "PBE0-D3(BJ)": 3.31, "r²SCAN-D4": 3.56, "B2GP-PLYP-D3(BJ)": 3.76, "CCSD(T)": 3.54}, {"member": "e⁻ + IrO2F → IrOF⁻ + O", "note": "CCSD(T) is unsure, since its triples move it by 0.85 eV for this value.", "ωB97M-V": 1.56, "PBE0-D3(BJ)": 1.79, "r²SCAN-D4": 2.35, "B2GP-PLYP-D3(BJ)": 2.23, "CCSD(T)": 1.9}, {"member": "e⁻ + IrO2F2 → IrOF2⁻ + O", "note": "CCSD(T) is unsure, since its triples move it by 0.81 eV for this value. In the reference determinant of B2GP-PLYP-D3(BJ), IrO2F2 is a mixture of spins (⟨S²⟩ is 0.92, against 0.75 for a pure doublet), which makes B2GP-PLYP-D3(BJ) less sure.", "ωB97M-V": -0.08, "PBE0-D3(BJ)": 0.27, "r²SCAN-D4": 0.93, "B2GP-PLYP-D3(BJ)": 0.3, "CCSD(T)": 0.24}], "agreement": {"margin": 0.05, "all methods": {"on_each_member's_sign": {"agree": 2, "disagree": 1}, "on_each_pair's_order": {"agree": 3, "disagree": 0}}, "PBE0-D3(BJ) against ωB97M-V": {"on_each_member's_sign": {"agree": 2, "disagree": 1}, "on_each_pair's_order": {"agree": 3, "disagree": 0}, "mean_difference": 0.183, "mean_absolute_difference_as_percent_of_the_mean_size": 12.2, "mean_absolute_difference_in_changes_between_members_as_percent_of_their_mean_size": 11.1}, "r²SCAN-D4 against ωB97M-V": {"on_each_member's_sign": {"agree": 2, "disagree": 1}, "on_each_pair's_order": {"agree": 3, "disagree": 0}, "mean_difference": 0.673, "mean_absolute_difference_as_percent_of_the_mean_size": 40.6, "mean_absolute_difference_in_changes_between_members_as_percent_of_their_mean_size": 23.1}, "B2GP-PLYP-D3(BJ) against ωB97M-V": {"on_each_member's_sign": {"agree": 2, "disagree": 1}, "on_each_pair's_order": {"agree": 3, "disagree": 0}, "mean_difference": 0.49, "mean_absolute_difference_as_percent_of_the_mean_size": 29.5, "mean_absolute_difference_in_changes_between_members_as_percent_of_their_mean_size": 8.5}, "CCSD(T) against ωB97M-V": {"on_each_member's_sign": {"agree": 2, "disagree": 1}, "on_each_pair's_order": {"agree": 3, "disagree": 0}, "mean_difference": 0.287, "mean_absolute_difference_as_percent_of_the_mean_size": 17.3, "mean_absolute_difference_in_changes_between_members_as_percent_of_their_mean_size": 4.1}}}]}